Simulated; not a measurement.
{"formula": "Ho2UO6", "space_group": "Immm", "property": "relaxed structure and formation energy", "method": {"name": "r²SCAN", "program": "Our DFT code, and our DFT code for spin–orbit coupling", "known_error": "On compounds of Pa to Cm in our tests, with or without rVV10, it missed over 50 measured formation enthalpies by 0.07 to 0.08 eV per atom and 147 volumes by 2.2% on average. Its competing phases and elements may have used any of our builds. Put on one zero, their energies agreed within 0.13 meV per atom in nine of ten, but about one magnetic run in fifty ended in another state."}, "notes": ["A learned potential took the relaxation's first steps, and DFT finished it. No distortion of lower symmetry was looked for, except any that an order of spins or orbitals brings, so the crystal may be unstable against one.", "The values with spin–orbit coupling rest on a further run, with no atom moved. All the others leave it out. With Pa to Cm we haven't tested the coupling's effect on the formation energy against measurement, and it can differ much between functionals and between programs.", "The hull is built from a list of measured and predicted phases of these elements, in the same method. Most of those were relaxed by a learned potential and then loosely by DFT, which in a few left the potential's cell as it was.", "A label such as O1 counts that element's sites, in the structure's order.", "Our list of phases has no other structure of this formula, so none was compared.", "Ho is calculated as trivalent, with its 4f electrons held in the core, so their moment and levels are left out. Its PAW file is pslibrary's, regenerated with an added f projector that was set by agreement with VASP.", "Uranium has no stable isotope, so this crystal is radioactive.", "Where empty 5f levels set the gap, that in r²SCAN can be far narrower than a hybrid functional's, and we haven't tested it against measurement."], "values": {"formation_energy_eV_per_atom": -3.78, "energy_above_hull_meV_per_atom": 0, "band_gap_eV": 1.86, "gap_is_direct": false, "least_direct_gap_eV": 1.95, "density_g_per_cm3": 9.97, "volume_Å3_per_atom": 12.29, "magnetic_order_without_4f_moments": "none", "formation_energy_with_spin_orbit_eV_per_atom": -3.805, "band_gap_with_spin_orbit_eV": 1.79, "least_direct_gap_with_spin_orbit_eV": 1.89, "dimensions_of_bonding": 3, "is_polar": false, "nearest_neighbours_Å": {"U–O": 2.15, "Ho–O": 2.31}, "neighbours": {"Ho": "8 O (2 at 2.31, 2 at 2.32 and 4 at 2.34 Å) [HoO₈ cube]", "U": "8 O (4 at 2.15 and 4 at 2.27 Å) [UO₈ cube]", "O1": "2 U at 2.27 Å and 2 Ho at 2.31 Å", "O2": "1 U at 2.15 Å and 3 Ho (1 at 2.32 and 2 at 2.34 Å)"}, "shortest_distances_of_other_pairs_Å": {"Ho–U": 3.67, "Ho–Ho": 3.67, "U–U": 3.8}, "lowest_mixture_of_other_formulas": [{"formula": "Ho3U2O10", "space_group": "P-1", "share_of_atoms": 0.741, "formation_energy_eV_per_atom": -3.794, "structure_is_by_analogy": true}, {"formula": "Ho6UO12", "space_group": "R-3", "share_of_atoms": 0.235, "formation_energy_eV_per_atom": -3.883, "structure_is_by_analogy": true}, {"formula": "O2", "space_group": "C2/m", "share_of_atoms": 0.025, "formation_energy_eV_per_atom": -0.028, "structure_is_from": "the Materials Project"}], "energy_above_that_mixture_meV_per_atom": -58}, "structure": {"cell": {"a": 3.799, "b": 5.292, "c": 11.004}, "sites": [["Ho", "4i", 0, 0, 0.3331], ["U", "2a", 0, 0, 0], ["O", "4h", 0, 0.2654, 0.5], ["O", "8l", 0, 0.2421, 0.1572]], "relaxed_in": "r²SCAN", "before_relaxation": {"source": "a calculated one from the Alexandria database", "space_group": "Immm", "cell": {"a": 3.831, "b": 5.334, "c": 11.075}, "sites": [["Ho", "4i", 0, 0, 0.3333], ["U", "2a", 0, 0, 0], ["O", "4h", 0, 0.266, 0.5], ["O", "8l", 0, 0.242, 0.157]]}}, "notes_on_the_results": {"notes": ["The earlier builds can't add it with PAW files that hold 4f electrons in the core. The two runs' gaps are 1.77 eV with the coupling and 1.83 eV without it, and the gap that is given adds that change to the ground state's own.", "Through its 8 O, Ho shares edges with 7 Ho and 5 U. Through its 8 O, U shares edges with 10 Ho and 2 U.", "The formation energy is relative to hcp Ho (with weak ferromagnetic 5d moments in r²SCAN; another order or stacking of that metal may lie slightly lower), α-U and O₂ molecules.", "The relaxed crystal is itself among the listed phases, one built by analogy.", "Formation energies here have false steps from one lanthanide to the next. In our tests against measurement, and relative to La₂O₃, the sesquioxides in plain r²SCAN are bound too weakly by 0.4 eV for each Pr, 0.25 for Nd and 0.1 for Sm, and too strongly for Tb to Tm. The steps are smaller in alloys. The energy above the hull mostly cancels these steps. These calculations overstate the lanthanides' contraction. In our r²SCAN tests against measured cells, insulators' volumes were typically 2% too large with Pr or Nd and 1 to 2% too small with Dy to Tm, against 0.5% too large with Y, La or Lu.", "No moments survive from a start with parallel spins.", "The band gap is indirect, from a point near k = (0.38, 0, 0) to the zone-boundary point k = (0.5, 0, 0.5). The least direct gap lies at a point near k = (0.44, 0, 0.17). Here k is in the reciprocal axes of the conventional cell."]}, "run_times": {"relaxation_and_ground_state": ["The learned potential PET-OMat, first guess at the structure, which DFT may not use (9 atoms): 6 s on 4 vCPUs (AMD EPYC).", "Our DFT code, r²SCAN single point, 2 runs (9 atoms): 15 s (360 k-points) and 20 s (96 k-points, spin-polarised) on 4 vCPUs (Intel Xeon).", "Our DFT code, r²SCAN relaxation (9 atoms, 96 k-points, 8 steps): 46 s on 4 vCPUs (Intel Xeon).", "Our DFT code, r²SCAN single point with band energies, 2 runs (9 atoms, 72 k-points): 10 s (bands at 29 k-points) and 15 s (bands at 110 k-points) on 4 vCPUs (Intel Xeon).", "Our DFT code, r²SCAN single point with band energies (9 atoms, 48 k-points, bands at 13 k-points): 46 s on 4 vCPUs (Intel Xeon).", "Our DFT code, r²SCAN+SOC single point with band energies (9 atoms, 48 k-points, bands at 13 k-points, with a search for the band edges over many further k-points): 43 s on 4 vCPUs (Intel Xeon).", "Together these used 13 vCPU-minutes."]}}